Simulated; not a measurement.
{"formula": "ZrTa4Ru5", "space_group": "P4/mmm", "property": "magnetic ground state among collinear orders", "method": {"name": "r²SCAN", "program": "dft", "known_error": "On metals with no moment on V to Ni or in an f shell in our tests, it told rightly whether a magnet has a net moment or is an antiferromagnet in 4 of 7, gave moments to 7 of 18 that have no magnetic order, and made weak magnets' moments several times too large. Its competing phases and elements may have used any of our builds. Put on one zero, their energies agreed within 0.13 meV per atom in nine of ten, but about one magnetic run in fifty ended in another state."}, "notes": ["The moments are spins alone, and a site's is that within a sphere whose radius is about 0.4 of its atom's shortest bond.", "A label such as Ta2 counts that element's sites, in the structure's order.", "The values with spin–orbit coupling rest on a further run, with no atom moved and the spins started along c. All the others leave it out.", "The polarisation is averaged over about 0.1 eV."], "caution": "Some of these results are doubtful; see the notes after them.", "values": {"magnetic_order": "ferromagnetic", "kind_of_order_is_decided_in_this_method": true, "net_moment_μB_per_formula_unit": 0.24, "magnetisation_T": 0.017, "site_moments_μB": {"Ta2": 0.03, "Ru1": 0.29, "Ru2": -0.12, "Ru3": 0.09}, "spin_polarisation_at_fermi_level_percent": 26, "with_spin_orbit": {"sizes_of_spin_moments_μB": {"Ru": {"from": 0.1, "to": 0.33}}, "net_spin_moment_μB_per_formula_unit": 0.39}, "without_it_on_the_same_k_points": {"sizes_of_spin_moments_μB": {"Ru": {"from": 0.1, "to": 0.34}}, "net_spin_moment_μB_per_formula_unit": 0.42}, "list_of_orders": [{"order": "parallel spins", "energy_meV_per_magnetic_atom": 0}, {"order": "no moments", "energy_meV_per_magnetic_atom": 6.0}]}, "structure": {"cell": {"a": 3.096, "c": 16.844}, "sites": [["Zr", "1a", 0, 0, 0], ["Ta", "2g", 0, 0, 0.2048], ["Ta", "2g", 0, 0, 0.4022], ["Ru", "1d", 0.5, 0.5, 0.5], ["Ru", "2h", 0.5, 0.5, 0.1173], ["Ru", "2h", 0.5, 0.5, 0.3048]], "relaxed_in": "r²SCAN", "starting_structure": "a calculated one from the Alexandria database"}, "ground_state": {"method": "r²SCAN", "program": "dft", "energy_above_hull_meV_per_atom": 63}, "notes_on_the_results": {"notes": ["By their coarse meshes of k-points, the list's energies can be several meV off.", "DFT often gives a metal weak moments that the real one lacks, so this one's may not be real.", "This is the lowest state found from 12 collinear starts. The list's distances and energies, per magnetic atom, are from rougher runs with fewer k-points, on the structure relaxed from parallel spins. With the full k-points, and relaxed only where that promised a gain, the best other state lies 6.0 meV per magnetic atom higher. The atoms that count as magnetic here are 1/5 of the Ru.", "Its states at the Fermi level have no value with spin–orbit coupling, since the ground state and the further runs with it and without it don't all have the same net moment, which may or may not be the coupling's doing."]}}